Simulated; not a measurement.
{"formula": "Zr2AsPS2", "space_group": "Imm2", "property": "Bader charges", "method": {"name": "r²SCAN, with Bader's analysis of the density", "program": "our DFT code", "known_error": "In our tests on over 100 crystals, our DFT code's and VASP's mean charges of an element differed by 0.01 e in the median, and by about 0.3 e at most, in perchlorates, where our DFT code's match a calculation with all the electrons."}, "notes": ["A Bader charge is not an oxidation state: in a salt it's usually smaller, and in an alloy it also counts how the atoms share the space.", "Our own script averages the atoms' charges, and gives any maximum of the density on a bond between two like atoms of a non-metal or metalloid to those atoms.", "Electrons between the atoms, as in an electride, count as an atom's unless the density has a maximum there."], "values": {"mean_charges_e": {"Zr": 1.96, "As": -0.72, "P": -0.96, "S": -1.12}, "mean_basin_volumes_Å3": {"Zr": 12.7, "As": 22.1, "P": 21.4, "S": 21.7}}, "structure": {"cell": {"a": 3.608, "b": 12.44, "c": 5.01}, "sites": [["Zr", "4d", 0, 0.3637, 0], ["As", "2a", 0, 0, 0.2185], ["P", "2a", 0, 0, 0.7526], ["S", "4d", 0, 0.2874, 0.5009]], "relaxed_in": "r²SCAN", "starting_structure": "a calculated one from the Open Quantum Materials Database"}, "ground_state": {"method": "r²SCAN", "program": "our DFT code", "energy_above_hull_meV_per_atom": 1, "magnetic_order": "none"}, "run_times": {"this_property": ["Our DFT code, r²SCAN single point with Bader charges (6 atoms, 800 k-points): 25 s on 4 vCPUs (AMD EPYC)."]}}